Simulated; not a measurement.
{"formula": "CuSO4", "space_group": "P-1", "property": "band gap", "method": {"name": "HSE06, without phonons or spin–orbit coupling", "program": "dft", "known_error": "In our tests on nine magnetic oxides of copper, HSE06's gap was always wider than the measured one, by 1.4 eV on average."}, "notes": ["Whether the gap is direct is judged in the zone of the magnetic cell, which is twice as large as the crystal's primitive cell and folds its bands.", "Excitations within a partly filled d shell can absorb light far below this gap.", "The remaining notes are on the crystal's structure and ground state.", "r²SCAN can choose the wrong magnetic order, or give one to a crystal that really has none."], "structure": {"cell": {"a": 4.64, "b": 4.805, "c": 7.391, "alpha": 69.92, "beta": 84.8, "gamma": 75.14}, "sites": [["Cu", "1a", 0, 0, 0], ["Cu", "1h", 0.5, 0.5, 0.5], ["S", "2i", 0.0871, 0.341, 0.2671], ["O", "2i", 0.1627, 0.0533, 0.219], ["O", "2i", 0.1912, 0.5784, 0.1068], ["O", "2i", 0.2386, 0.5613, 0.7093], ["O", "2i", 0.2439, 0.2749, 0.4477]], "relaxed_in": "r²SCAN", "starting_structure": "a calculated one from the Alexandria database"}, "values": {"band_gap_eV": 3.86, "gap_type": "indirect, but nearly direct", "least_direct_gap_eV": 3.88, "sizes_of_the_largest_moments_within_atomic_spheres_μB": {"Cu": 0.79}}, "measured": ["Measured on CuSO4 (CuSO4 type, Pnma): ordered moment 0.8 μB (for Cu, neutron diffraction).", "Measured on CuSO4 (Pnma): ordered moment 1 μB (for Cu, roughly, by neutron diffraction)."], "ground_state": {"method": "r²SCAN", "program": "dft", "energy_above_hull_meV_per_atom": 18, "band_gap_eV": 1.53, "magnetic_order": "antiferromagnetic"}, "notes_on_the_results": {"notes": ["The remaining notes are on the crystal's structure and ground state.", "The crystal lies 18 meV per atom above another structure of this formula, a measured one (COD 9009830) in space group Pnma."]}, "run_times": {"this_property": ["HSE06 single point (24 atoms, 32 k-points, spin-polarised): 44 s on 16 vCPUs (AMD EPYC)."]}}